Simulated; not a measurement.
{"formula": "C8H16CuN4O2", "space_group": "P-1", "property": "band gap", "method": {"name": "HSE06, without phonons or spin–orbit coupling", "program": "dft", "known_error": "In our tests on nine magnetic oxides of copper, HSE06's gap was always wider than the measured one, by 1.4 eV on average."}, "notes": ["Excitations within a partly filled d shell can absorb light far below this gap.", "Coordinates of k are in the reciprocal axes of the conventional cell.", "The remaining notes are on the crystal's structure and ground state.", "r²SCAN+rVV10 can choose the wrong magnetic order, or give one to a crystal that really has none."], "caution": "The crystal's structure or ground state is in some doubt; see the notes after the results.", "values": {"band_gap_eV": 3.54, "gap_type": "indirect", "valence_top_at": "zone-boundary point k = (0.5, 0.5, 0.5)", "conduction_bottom_at": "zone-boundary point k = (0, 0, 0.5)", "least_direct_gap_eV": 3.57, "least_direct_gap_at": "zone-boundary point k = (0.5, 0.5, 0.5)", "sizes_of_the_largest_moments_within_atomic_spheres_μB": {"Cu": 0.69}}, "structure": {"cell": {"a": 7.397, "b": 8.599, "c": 9.155, "alpha": 77.79, "beta": 70.12, "gamma": 78.21}, "sites": [["N", "2i", 0.1348, 0.4425, 0.1333], ["N", "2i", 0.1359, 0.1792, 0.6504], ["N", "2i", 0.2263, 0.4883, 0.6296], ["N", "2i", 0.2477, 0.7231, 0.1755], ["H", "2i", 0.0177, 0.0117, 0.8434], ["H", "2i", 0.028, 0.2702, 0.4566], ["H", "2i", 0.0451, 0.9563, 0.6625], ["H", "2i", 0.1946, 0.8683, 0.9735], ["H", "2i", 0.2261, 0.1092, 0.4256], ["H", "2i", 0.2236, 0.8208, 0.3733], ["H", "2i", 0.2653, 0.3056, 0.4287], ["H", "2i", 0.3055, 0.9496, 0.1937], ["H", "2i", 0.3132, 0.6719, 0.9475], ["H", "2i", 0.3095, 0.1001, 0.7992], ["H", "2i", 0.3655, 0.566, 0.3412], ["H", "2i", 0.3844, 0.0031, 0.6297], ["H", "2i", 0.4242, 0.2054, 0.6111], ["H", "2i", 0.445, 0.8172, 0.9624], ["H", "2i", 0.4348, 0.5055, 0.1536], ["H", "2i", 0.5387, 0.6641, 0.1789], ["Cu", "2i", 0.0028, 0.382, 0.7513], ["C", "2i", 0.0027, 0.0584, 0.7272], ["C", "2i", 0.1226, 0.3427, 0.0665], ["C", "2i", 0.1644, 0.2183, 0.48], ["C", "2i", 0.2036, 0.8635, 0.2579], ["C", "2i", 0.2767, 0.608, 0.6398], ["C", "2i", 0.3037, 0.7737, 0.004], ["C", "2i", 0.3266, 0.1175, 0.6744], ["C", "2i", 0.4073, 0.6075, 0.2148], ["O", "2i", 0.1204, 0.24, 0.996], ["O", "2i", 0.3324, 0.7279, 0.6432]], "relaxed_in": "r²SCAN+rVV10", "starting_structure": "a measured one from the Crystallography Open Database"}, "ground_state": {"method": "r²SCAN+rVV10", "program": "dft", "energy_above_hull_meV_per_atom": 179, "band_gap_eV": 1.56, "magnetic_order": "antiferromagnetic", "kind_of_order_is_decided_in_this_method": false}, "notes_on_the_results": {"notes": ["The remaining notes are on the crystal's structure and ground state.", "Its volume ends 10% smaller than in the measured structure from which it began. The calculation leaves out thermal and zero-point expansion.", "The magnetic order is undecided, since the lowest states are too close to rank with confidence.", "The gap depends on the order: in r²SCAN+rVV10 and on the same k-points, another state, with a net moment of 1.0 μB per formula unit, has a gap that is 0.09 eV narrower."]}, "run_times": {"this_property": ["HSE06 single point with band energies (62 atoms, 12 k-points, bands at 6 k-points, spin-polarised): 2.1 min on 16 vCPUs (Intel Xeon)."]}}